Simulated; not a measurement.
{"formula": "TiTa6Ru5", "space_group": "Cmmm", "property": "Mössbauer parameters", "of": {"nucleus": "99Ru"}, "method": {"name": "r²SCAN", "program": "dft", "known_error": "In our tests its isomer shifts missed 11 measured ones by 0.06 mm/s on average, of a range of 1.9."}, "notes": ["The parameters are for atoms at rest. Velocities are for the γ ray of 89.4 keV. The coupling is eQVzz, for the excited level's tabulated quadrupole moment Q of +231 mb (Stone, IAEA, INDC(NDS)-0833, 2021). A site's number counts its element's sites in the structure's order.", "The isomer shift is against Ru metal, from the density at the nucleus by a straight line that is fitted to the measured shifts of 11 sites. Four of those are complex ions, which we calculated in salts of our own choice. We haven't compared this nucleus's calculated couplings with measured ones.", "Spin–orbit coupling is left out, which can move the gradients at and beside Ta. In our tests it moved some heavy elements' by next to nothing, and Bi's in Bi₂Se₃ by over half."], "values": {"sites": {"Ru1": {"isomer_shift_mm_per_s": 0.03, "quadrupole_coupling_mm_per_s": -0.86, "Vzz_1e21_V_per_m2": -11.1, "asymmetry": 0.01, "Vzz_axis": "along c"}, "Ru2": {"isomer_shift_mm_per_s": 0.06, "quadrupole_coupling_mm_per_s": 0.45, "Vzz_1e21_V_per_m2": 5.86, "asymmetry": 0.01, "Vzz_axis": "along c"}, "Ru3": {"isomer_shift_mm_per_s": -0.08, "quadrupole_coupling_mm_per_s": -0.04, "Vzz_1e21_V_per_m2": -0.46, "asymmetry": 0.64, "Vzz_axis": "along b"}}, "mean_isomer_shift_mm_per_s": 0.0}, "structure": {"cell": {"a": 4.451, "b": 13.415, "c": 6.34}, "sites": [["Ti", "2a", 0, 0, 0], ["Ta", "4l", 0, 0.5, 0.2487], ["Ta", "8n", 0, 0.1647, 0.2477], ["Ru", "2d", 0, 0, 0.5], ["Ru", "4i", 0, 0.3306, 0], ["Ru", "4j", 0, 0.332, 0.5]], "relaxed_in": "r²SCAN", "starting_structure": "a calculated one from the Alexandria database"}, "ground_state": {"method": "r²SCAN", "program": "dft", "energy_above_hull_meV_per_atom": 99, "magnetic_order": "none"}, "notes_on_the_results": {"notes": ["By Löwdin's projections, Ru1's d orbitals hold 7.30 electrons, and dxy + dx²−y² − (dxz + dyz)/2 − dz² is −0.03, with z along the axis of Vzz; Ru2's d orbitals hold 7.29 electrons, and dxy + dx²−y² − (dxz + dyz)/2 − dz² is −0.01, with z along the axis of Vzz; Ru3's d orbitals hold 7.37 electrons, and dxy + dx²−y² − (dxz + dyz)/2 − dz² is 0.00, with z along the axis of Vzz. These counts move charge from anions to cations, so they compare only between sites with like neighbours, and to about 0.03 electron. A positive imbalance makes Vzz more positive, but uneven p orbitals, which aren't counted, often outweigh it."]}, "run_times": {"this_property": ["r²SCAN single point with electric field gradients, 2 runs (12 atoms): 11 s (960 k-points) and 12 s (480 k-points) on 16 vCPUs.", "r²SCAN single point (12 atoms, 480 k-points): 29 s on 16 vCPUs (Intel Xeon).", "Together these used 14 vCPU-minutes."]}}